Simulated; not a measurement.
{"formula": "Na3AsS4", "space_group": "I-43m", "property": "band gap", "method": {"name": "HSE06, without phonons or spin–orbit coupling, but for the values that name the coupling", "program": "dft", "known_error": "In our tests on 150 semiconductors to which it gave 1 to 4 eV, HSE06 missed the measured gap by 0.3 eV on average, and was up to about 1 eV too narrow in ionic ones."}, "values": {"band_gap_eV": 2.69, "gap_type": "direct", "valence_top_at": "H", "conduction_bottom_at": "H", "least_direct_gap_eV": 2.69, "band_gap_with_spin_orbit_eV": 2.67}, "structure": {"cell": {"a": 7.045}, "sites": [["Na", "6b", 0, 0.5, 0.5], ["As", "2a", 0, 0, 0], ["S", "8c", 0.1788, 0.1788, 0.1788]], "relaxed_in": "r²SCAN", "starting_structure": "a calculated one, made by putting other elements into a structure from the Materials Project or the Crystallography Open Database and relaxing it with the learned potential PET-OMat"}, "ground_state": {"method": "r²SCAN", "program": "dft", "energy_above_hull_meV_per_atom": 0, "band_gap_eV": 1.95, "magnetic_order": "none"}, "notes_on_the_results": {"notes": ["The gap with spin–orbit coupling is HSE06's, less the 0.02 eV that the coupling takes from the gap in r²SCAN on this structure."]}, "run_times": {"this_property": ["HSE06 single point with band energies (8 atoms, 4×4×4 k-mesh, bands at 1 k-point): 7 s on 16 vCPUs (AMD EPYC).", "r²SCAN+SOC single point with band energies (8 atoms, 4×4×4 k-mesh, with a search for the band edges over many further k-points): 7 s on 16 vCPUs (AMD EPYC).", "Together these used 3.7 vCPU-minutes.", "Of these, the runs added for a study of the band edges with spin–orbit coupling (methods run: r²SCAN+SOC) used 1.9 vCPU-minutes.", "A calculation may also rest on runs that weren't added for it."]}}